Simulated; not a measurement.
{"formula": "FeCo4", "space_group": "C2/m", "property": "electric field gradients and quadrupole couplings", "method": {"name": "r²SCAN", "program": "dft", "known_error": "In our tests on 74 crystals, none a known magnet or with a U, 83 quadrupole couplings lay typically 10% from the measured ones, but small ones can be far off, and in four salts with nearly degenerate d orbitals Fe's Mössbauer splittings were mostly 1.6 to 3 times too large."}, "notes": ["The gradients are for atoms at rest. Vzz is the tensor's principal value of largest size. A coupling is the size of eQVzz/h, for the isotope's tabulated quadrupole moment Q (Stone, IAEA, INDC(NDS)-0833, 2021). A site's number counts its element's sites in the structure's order.", "The gradients are those of the magnetic state, whose order, uneven filling of the orbitals or slight distortion can give a site a gradient or an asymmetry that the structure's symmetry forbids. Where it makes a site's atoms differ, the largest is given. An NQR line leaves out the hyperfine field of that order, which would split it.", "The remaining notes are on the crystal's structure and ground state.", "r²SCAN puts the magnetic metals Cr, Fe and Co too low in energy beside many of their compounds, so one that has been made can seem unstable, most of all where that element is among its competing phases.", "r²SCAN can give a metal moments that are too large, or that the real one lacks, and can choose the wrong order."], "caution": "Some of these results are doubtful; see the notes after them.", "values": {"sites": {"Fe": {"Vzz_1e21_V_per_m2": -1.12, "asymmetry": 0.23}, "Co1": {"Vzz_1e21_V_per_m2": -0.86, "asymmetry": 0.02, "Vzz_axis": "along its bonds to Co and Fe", "isotope": "59Co", "quadrupole_coupling_size_MHz": 8.76, "highest_NQR_line_MHz": 1.88}, "Co2": {"Vzz_1e21_V_per_m2": -1.25, "asymmetry": 0.61, "Vzz_axis": "along b", "isotope": "59Co", "quadrupole_coupling_size_MHz": 12.7, "highest_NQR_line_MHz": 2.61}}}, "structure": {"cell": {"a": 11.601, "b": 3.975, "c": 2.437, "beta": 98.12}, "sites": [["Fe", "2a", 0, 0, 0], ["Co", "4i", 0.2007, 0, 0.8078], ["Co", "4i", 0.4, 0, 0.6041]], "relaxed_in": "r²SCAN", "starting_structure": "a calculated one from the Alexandria database"}, "ground_state": {"method": "r²SCAN", "program": "dft", "energy_above_hull_meV_per_atom": 24, "magnetic_order": "ferromagnetic"}, "notes_on_the_results": {"notes": ["By Löwdin's projections, Co1's d orbitals hold 7.72 electrons, and dxy + dx²−y² − (dxz + dyz)/2 − dz² is −0.03, with z along the axis of Vzz; Co2's d orbitals hold 7.73 electrons, and dxy + dx²−y² − (dxz + dyz)/2 − dz² is −0.04, with z along the axis of Vzz. These counts move charge from anions to cations, so they compare only between sites with like neighbours, and to about 0.03 electron. A positive imbalance makes Vzz more positive, but uneven p orbitals, which aren't counted, often outweigh it.", "At Fe, a coarser mesh of k-points may change the gradient by up to a quarter, or by 0.04 × 10²¹ V/m² where it is small."]}, "run_times": {"this_property": ["r²SCAN single point with electric field gradients, 2 runs (5 atoms, spin-polarised): 77 s (3,584 k-points) and 2.1 min (7,350 k-points) on 16 vCPUs (AMD EPYC).", "r²SCAN single point (5 atoms, 1,620 k-points, spin-polarised): 28 s on 16 vCPUs (AMD EPYC).", "Together these used 61 vCPU-minutes."]}}